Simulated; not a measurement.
{"formula": "Mg3Si2", "space_group": "P4_32_12", "property": "Bader charges", "method": {"name": "r²SCAN, with Bader's analysis of the density", "program": "our DFT code", "known_error": "In our tests on over 100 crystals, our DFT code's and VASP's mean charges of an element differed by 0.01 e in the median, and by about 0.3 e at most, in perchlorates, where our DFT code's match a calculation with all the electrons."}, "notes": ["A Bader charge is not an oxidation state: in a salt it's usually smaller, and in an alloy it also counts how the atoms share the space.", "Our own script averages the atoms' charges, and gives any maximum of the density on a bond between two like atoms of a non-metal or metalloid to those atoms.", "Electrons between the atoms, as in an electride, count as an atom's unless the density has a maximum there."], "structure": {"cell": {"a": 5.248, "c": 13.605}, "sites": [["Mg", "4a", 0.1299, 0.1299, 0], ["Mg", "8b", 0.0938, 0.3779, 0.3845], ["Si", "8b", 0.0995, 0.1683, 0.8003]], "relaxed_in": "r²SCAN", "starting_structure": "a guess, made by putting other elements into a known structure and scaling its cell"}, "values": {"mean_charges_e": {"Mg": 1.54, "Si": -2.31}, "mean_basin_volumes_Å3": {"Mg": 6.9, "Si": 36.5}}, "ground_state": {"method": "r²SCAN", "program": "our DFT code", "energy_above_hull_meV_per_atom": 175, "magnetic_order": "none"}, "notes_on_the_results": {"notes": ["The remaining notes are on the crystal's structure and ground state.", "Another structure of this formula, one from the Materials Project in space group C2/c, lies 27 meV per atom below the crystal."]}, "run_times": {"this_property": ["Our DFT code, r²SCAN single point with Bader charges (20 atoms, 256 k-points): 13 s on 16 vCPUs (AMD EPYC)."]}}